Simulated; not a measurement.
{"formula": "NiO", "space_group": "Fm-3m", "property": "lattice thermal conductivity", "of": {"temperature_K": 300}, "method": {"name": "the phonons' Boltzmann equation with three-phonon, four-phonon and isotope scattering but none by spins, and wave-like tunnelling between branches, on forces from r²SCAN+U", "program": "The DFT code, phono3py 4.13 and FourPhonon 1.3, with our own scripts for the force constants", "known_error": "In our test of r²SCAN near 300 K on 44 crystals that are bonded in three dimensions, it lay typically 13% above single crystals' measured values and 50% above polycrystals', and one in ten was off by a factor of 2. None of those was a metal or a magnet, or held hydrogen."}, "notes": ["The conductivity is a mean over directions, for the perfect lattice as it is at 0 K, whether or not that survives to this temperature.", "The force constants were fitted to the forces in 66 randomly displaced supercells, with Born charges found by perturbation theory with PBEsol+U, on the crystal as relaxed in that.", "The strongest bonds set the cubic forces' share, which says little of a loosely held atom.", "The carriers' medians are weighted by the heat that each mode carries, and that of the free path needn't be the product of the other two. These medians follow whichever modes still carry the heat, so more scattering can raise them.", "Branches are counted from the lowest at each wavevector.", "The phonons' mesh has 9,261 wavevectors, and a listed mode's share of the heat is that of all its equivalent wavevectors together. The modes nearest Γ also stand for the longer waves that the mesh misses, so their shares, and those of the lowest frequencies, depend on the mesh.", "The grains' walls are taken to scatter every phonon.", "The heat capacity and the diffusivity too are the vibrations' alone.", "Wavevectors q are in the reciprocal axes of the conventional cell.", "The remaining notes are on the crystal's structure and ground state.", "In our tests on oxides of divalent Mn or Ni, the gap in r²SCAN with a U was mostly too narrow, by up to 1.8 eV.", "r²SCAN+U can choose the wrong magnetic order, or give one to a crystal that really has none."], "caution": "The crystal's structure or ground state is in some doubt; see the notes after the results.", "structure": {"cell": {"a": 4.183}, "sites": [["Ni", "4a", 0, 0, 0], ["O", "4b", 0.5, 0.5, 0.5]], "relaxed_in": "r²SCAN+U (U = 2.4 eV on Ni)", "starting_structure": "a measured one from the Crystallography Open Database"}, "values": {"conductivity_W_per_m_K": 42, "isotopically_pure_conductivity_W_per_m_K": 44, "conductivity_in_100_nm_grains_W_per_m_K": 18, "lattice_thermal_diffusivity_mm2_per_s": 11, "isochoric_heat_capacity_MJ_per_m3_K": 3.66, "heat_carriers": {"median_free_path_nm": 160, "median_speed_km_per_s": 3.7, "median_lifetime_ps": 35, "percent_of_heat_capacity_that_carries_half_the_heat": 0.56}, "frequency_below_which_heat_is_carried_cm-1": {"50%": 83, "90%": 234}, "percent_of_heat_by_frequency_cm-1": {"0 to 50": 35, "50 to 100": 22, "100 to 150": 16, "150 to 200": 12, "200 to 250": 7, "250 to 300": 5, "over 300": 4}, "percent_of_heat_by_branch": {"1": 43, "2": 23, "3": 31, "4": 1, "5": 2, "6": 0}, "modes_that_carry_the_most_heat": [{"branch": 3, "at": "q = (1/21, 1/21, 1/21)", "equivalent_wavevectors": 8, "frequency_cm-1": 46, "speed_km_per_s": 6.9, "lifetime_ps": 340, "percent_of_heat": 13.7}, {"branch": 2, "at": "q = (2/21, 0, 0)", "equivalent_wavevectors": 6, "frequency_cm-1": 28, "speed_km_per_s": 3.6, "lifetime_ps": 830, "percent_of_heat": 6.5}, {"branch": 1, "at": "q = (2/21, 0, 0)", "equivalent_wavevectors": 6, "frequency_cm-1": 28, "speed_km_per_s": 3.6, "lifetime_ps": 830, "percent_of_heat": 6.5}, {"branch": 1, "at": "q = (2/21, 2/21, 0)", "equivalent_wavevectors": 12, "frequency_cm-1": 40, "speed_km_per_s": 3.7, "lifetime_ps": 370, "percent_of_heat": 5.0}, {"branch": 1, "at": "q = (4/21, 2/21, 0)", "equivalent_wavevectors": 24, "frequency_cm-1": 62, "speed_km_per_s": 3.6, "lifetime_ps": 180, "percent_of_heat": 3.9}, {"branch": 1, "at": "q = (2/7, 2/21, 0)", "equivalent_wavevectors": 24, "frequency_cm-1": 87, "speed_km_per_s": 3.5, "lifetime_ps": 90, "percent_of_heat": 1.7}, {"branch": 1, "at": "q = (1/7, 1/21, 1/21)", "equivalent_wavevectors": 24, "frequency_cm-1": 48, "speed_km_per_s": 3.8, "lifetime_ps": 63, "percent_of_heat": 1.6}, {"branch": 1, "at": "q = (4/21, 4/21, 0)", "equivalent_wavevectors": 12, "frequency_cm-1": 79, "speed_km_per_s": 3.7, "lifetime_ps": 110, "percent_of_heat": 1.2}], "heat_capacity_weighted_anharmonic_linewidth_percent_of_frequency": 1.3, "cubic_forces_at_classical_thermal_displacements_percent_of_harmonic": 17, "four_phonon_percent_of_heat_carrying_phonons_scattering": 10, "tunnelling_percent_of_conductivity": 0}, "measured": ["The measured thermal conductivity of the lattice is 30 W/(m K), at 300 K, by time-domain thermoreflectance, on a single crystal (Sun et al., Materials Today Physics, 2023).", "Defects scatter too, so a real sample's value tends to lie below a perfect crystal's.", "Measured: thermal conductivity 0.4 W/(cm K) (273 K).", "Measured: thermal conductivity 0.37 W/(cm K) (single crystal, 310 K).", "Measured: thermal conductivity 20 W/(m K) (ceramic, 300 K, 11.5% porosity)."], "ground_state": {"method": "r²SCAN+U", "program": "dft", "energy_above_hull_meV_per_atom": 0, "magnetic_order": "antiferromagnetic"}, "notes_on_the_results": {"notes": ["The forces are those of its antiferromagnetic order at 0 K. Its spins then have less symmetry than the crystal, so the fit averages the force constants over their domains, and misses the harmonic forces by 2.1%. Heat that the spins carry is left out, and so is their scattering of phonons. In our test at 300 K, MnF₂, MnO and MnTe, and NiO and Fe₂O₃ with a U, came out at 0.7 to 1.4 times their measured conductivities, but Cr₂O₃ at 3.4 times.", "The conductivity would be 11% higher without four-phonon scattering, and 1% lower in the relaxation-time approximation.", "Our own correction for the longest sound waves, which phono3py's mesh samples poorly, gives 13% of the conductivity.", "A separate calculation of its harmonic spectrum, by frozen waves, found no imaginary mode at its own wavevectors.", "The remaining notes are on the crystal's structure and ground state.", "The lowest calculated mixture of competing phases rests on the fitted energy of Ni, with which that metal's compounds are usually off by 0.1 eV for each of its atoms, and seldom by over 0.3. Alloys and other metal-rich compounds of Ni are left out in r²SCAN+U, and one of them might lower the mixture."]}, "run_times": {"this_property": ["Drawing of randomly displaced supercells: 1 s on 4 vCPUs (AMD EPYC).", "r²SCAN+U single point, 6 runs (32 atoms, spin-polarised): from 42 s (3×3×3 k-mesh) to 99 s (20 k-points) on 16 vCPUs (Intel Xeon), summing to 6.4 min.", "r²SCAN+U single point, 64 runs (spin-polarised): from 24 s (16 atoms, 12 k-points) to 3.3 min (32 atoms, 10 k-points) on 4 vCPUs (Intel Xeon), summing to 89 min.", "PBEsol+U single point, 2 runs (4 atoms, spin-polarised): 8 s (1,323 k-points) and 10 s (256 k-points) on 4 vCPUs (Intel Xeon).", "PBEsol+U relaxation (4 atoms, 256 k-points, spin-polarised, 4 steps): 18 s on 4 vCPUs (Intel Xeon).", "PBEsol+U single point with band energies, 2 runs (4 atoms, 1,323 k-points, spin-polarised): 10 s (bands at 24 k-points) and 13 s (bands at 155 k-points) on 4 vCPUs (Intel Xeon).", "PBEsol+U DFPT permittivity and Born charges with their ground state (4 atoms, 256 k-points, 256-point k-mesh for the field's response in a reduced basis, spin-polarised): 2.0 min on 4 vCPUs (Intel Xeon).", "phono3py and FourPhonon, phonon Boltzmann transport with three-phonon scattering and randomly sampled four-phonon processes, after a fit of force constants to given forces (2 atoms, 9,261 three-phonon q-points): 2.0 min on 16 vCPUs (AMD EPYC).", "Together these used 8.4 vCPU-hours."]}}